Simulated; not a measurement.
{"material": "amorphous Y₇₉Al₁₆La₅ oxide", "nominal_atomic_percent": {"Al": 6.4, "La": 2.0, "O": 60.0, "Y": 31.6}, "how_its_cells_were_made": "The learned potential PET-MAD-S 1.6 cooled 6 melts of about 100 atoms (starting temperature 3400 to 4100 K) at 74 to 240 K/ps, with its pressure corrected to DFT's, to 45% of their starting temperature, and then to 300 K in a few ps. VASP, in r²SCAN+rVV10 without spin, then relaxed each glass's atoms and volume at 0 K. Springs kept the hot anions from pairing. So fast a quench leaves more disorder than a real glass has, and the composition may really crystallise or unmix.", "cell": "Number 4 of 6. One cell's values scatter about the glass's.", "atoms_in_the_cell": {"Al": 7, "La": 2, "O": 60, "Y": 31}, "structure": {"method": "A learned potential's quench, last relaxed in r²SCAN+rVV10 by our DFT code.", "cubic_cell_side_angstrom": 11.215, "positions_angstrom": {"Al": [[0.43, 6.21, 1.83], [1.63, 9.04, 3.02], [5.98, 5.34, 10.3], [0.92, 5.26, 6.92], [5.56, 7.1, 5.78], [8.27, 10.98, 7.52], [9.4, 1.85, 0.96]], "La": [[4.57, 10.03, 3.8], [6.81, 10.92, 0.74]], "O": [[0.83, 3.49, 6.95], [9.79, 3.68, 8.92], [0.68, 4.22, 10.89], [0.04, 8.59, 5.68], [0.24, 9.3, 8.6], [5.64, 6.18, 8.83], [10.67, 6.13, 7.24], [0.8, 0.86, 9.76], [2.52, 9.94, 10.28], [0.83, 0.64, 6.48], [6.06, 1.71, 10.88], [2.74, 8.66, 4.29], [8.76, 6.67, 9.06], [7.3, 4.97, 2.52], [6.08, 6.78, 0.12], [1.93, 3.06, 3.77], [9.63, 1.59, 4.59], [5.6, 9.62, 9.88], [9.69, 3.57, 1.05], [10.98, 1.29, 1.39], [3.21, 9.33, 7.3], [9.42, 4.56, 5.32], [6.93, 2.89, 4.51], [1.98, 5.32, 1.86], [0.55, 7.68, 2.75], [6.78, 0.59, 7.96], [3.25, 0.65, 4.39], [2.23, 6.06, 7.79], [3.96, 6.39, 5.59], [8.51, 9.63, 8.68], [4.58, 4.01, 2.77], [8.01, 1.93, 2.03], [10.91, 6.76, 0.33], [2.56, 2.01, 0.93], [2.81, 3.67, 9.13], [5.55, 0.77, 2.49], [7.44, 4.33, 10.59], [7.87, 3.09, 7.11], [8.14, 8.73, 0.48], [9.46, 0.97, 8.03], [8.76, 0.97, 10.81], [8.89, 10.25, 6.06], [8.62, 7.25, 5.99], [0.36, 10.26, 3.06], [3.74, 0.93, 7.8], [2.74, 9.69, 1.79], [1.24, 5.82, 5.25], [6.11, 11.21, 5.38], [8.9, 7.57, 3.24], [5.56, 3.22, 8.39], [6.04, 8.6, 6.5], [6.09, 7.33, 4.09], [6.31, 5.57, 6.3], [5.57, 9.11, 1.79], [4.79, 4.24, 11.03], [10.76, 5.09, 2.87], [8.29, 10.21, 3.03], [4.16, 3.51, 5.74], [11.09, 9.73, 0.18], [2.79, 7.14, 10.87]], "Y": [[0.7, 2.94, 9.17], [8.34, 5.34, 7.21], [1.92, 10.79, 8.22], [2.77, 5.05, 3.94], [5.16, 10.21, 7.69], [10.39, 6.56, 4.67], [2.41, 2.04, 5.81], [7.21, 8.04, 9.77], [10.14, 10.86, 9.75], [0.72, 3.25, 1.74], [4.1, 8.76, 0.12], [9.9, 8.19, 7.48], [8.99, 3.76, 3.32], [7.72, 2.4, 9.22], [5.97, 4.74, 4.28], [7.56, 0.85, 3.93], [0.99, 8.18, 10.32], [7.74, 8.8, 4.83], [6.33, 3.34, 1.21], [6.99, 7.33, 2.0], [4.27, 2.17, 9.69], [9.93, 2.61, 6.49], [9.66, 5.09, 10.57], [2.76, 5.04, 10.96], [9.89, 9.04, 1.93], [10.84, 10.8, 5.03], [5.93, 2.15, 6.47], [4.26, 4.98, 7.57], [2.18, 7.8, 6.19], [3.73, 1.99, 2.78], [1.47, 0.01, 0.69]]}}, "density": {"method": "The volume that VASP's r²SCAN+rVV10 gave after the learned potential's quench.", "known_error": "It was 4% from the measured density (root mean square) in 45 oxide glasses and dense films.", "g_per_cm3": 4.92}, "thermal_conductivity": {"method": "Calculated by the harmonic theory of Allen and Feldman, in r²SCAN+rVV10 without spin, by our plane-wave PAW DFT code. That relaxed the cell's atoms again at its volume, to 0.003 eV/Å, and found its force constants by perturbation theory, at 500 eV and Γ. They were interpolated to 4×4×4 wavevectors, with the long-ranged forces of the Born charges. A mode's diffusivity sums its couplings to the others by the heat flux, and we gave that sum's delta function a Gaussian's standard deviation of 1 meV, which is four spacings of the lower half of the modes. The modes have Bose–Einstein statistics, and the structure is frozen at every temperature. Anharmonicity, the long free paths of sound waves, any electrons' heat and a film's interfaces are left out.", "known_error": "It usually reads low, and it failed its check on films. For about 55 bulk oxide glasses at room temperature, it gave a median 0.8 of the measured value, and 0.65 to 1.1 for eight in ten. About a quarter of those were measured as diffusivities, which we multiplied by our own heat capacities. For 19 oxide and nitride films the median was 0.8 too, but that range was 0.5 to 1.6, and it predicted the changes between one laboratory's films no better than assuming none. In–Zn and In–Ga–Zn oxides read 0.45 to 0.75, and no oxide of Hf or Zr could be checked. Other temperatures are nearly unchecked, and the cold values can be much lower still, as Si₃N₄'s was at 100 K.", "at_300_k_w_per_m_k": 0.868, "along_x_y_and_z_at_300_k_w_per_m_k": [0.898, 0.855, 0.851], "by_temperature_w_per_m_k": {"100 K": 0.464, "150 K": 0.634, "200 K": 0.746, "250 K": 0.819, "300 K": 0.868, "400 K": 0.926, "500 K": 0.957, "600 K": 0.975}}, "dielectric_response": {"method": "Perturbation theory in r²SCAN+rVV10 by our DFT code, on a shifted 2×2×2 mesh, with the ions' part from the harmonic modes at Γ. One soft mode can dominate that part in a cell.", "known_error": "These weren't themselves checked against measurements. In 356 oxide cells both constants were a median 2% above those of a method in VASP, whose static constant erred by about 25% against measured oxides. That one was 1.6 to 1.8 times too high for five of nine films with much La or Zr, and only 0.4 to 0.6 of the four highest measured constants, those of Nb₂O₅, SrTa₂O₆, LaLuO₃ and a bismuth borate.", "electronic_dielectric_constant": 3.77, "static_dielectric_constant": 18.9, "mean_born_charges_e": {"Al": 2.6, "La": 4.01, "O": -2.33, "Y": 3.67}}, "notes_on_the_results": {"remarks": ["1 of the 6 melts showed Bragg peaks at first, and ended amorphous only when cooled again, faster."]}, "run_times": ["r²SCAN+rVV10 relaxation, perturbation theory with a field and Allen–Feldman sums in our DFT code (100 atoms): 555 s on 16 vCPUs (AMD EPYC)."]}